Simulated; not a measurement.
{"formula": "Sr2BeGe2O7", "space_group": "P-42_1m", "property": "band gap under pressure", "method": {"name": "r²SCAN, from cells of slightly less and more volume with the shape and atoms relaxed, at 0 K", "program": "dft", "known_error": "In our tests of r²SCAN on nine mostly stiff crystals without moments, the gap's dE/d ln V was on average 1.0 eV from the measured one and its dE/dP 7 meV per GPa, though a soft crystal's error per GPa can be many times that."}, "notes": ["The remaining notes are on the crystal's structure and ground state.", "The gap in r²SCAN is typically 20 to 30% too narrow, by our tests."], "caution": "Some of these results are doubtful; see the notes after them.", "structure": {"cell": {"a": 7.732, "c": 5.377}, "sites": [["Sr", "4e", 0.1643, 0.6643, 0.4884], ["Be", "2a", 0, 0, 0], ["Ge", "4e", 0.3501, 0.8501, 0.0285], ["O", "2c", 0, 0.5, 0.8323], ["O", "4e", 0.3615, 0.8615, 0.7089], ["O", "8f", 0.0849, 0.157, 0.8261]], "relaxed_in": "r²SCAN", "starting_structure": "a guess, made by putting other elements into another crystal's structure, and relaxing or resizing it with learned potentials"}, "values": {"gap_slope_with_pressure_meV_per_GPa": 43.8, "gap_slope_with_log_volume_eV": -4.42, "least_direct_gap_slope_with_log_volume_eV": null, "hydrostatic_bulk_modulus_GPa": 101}, "ground_state": {"method": "r²SCAN", "program": "dft", "energy_above_hull_meV_per_atom": 0, "band_gap_eV": 4.44, "magnetic_order": "none"}, "notes_on_the_results": {"notes": ["With 2% less and more volume (steps of 0.02 in ln V), and the shape and atoms relaxed, the pressure changes by +2.10 and −1.93 GPa, which is a bulk modulus of 101 GPa. Each 1% of volume changes a by 0.32% and c by 0.37%.", "The r²SCAN gap changes by +87 meV when squeezed and by −90 meV when stretched, so dE/d ln V is −4.42 eV and dE/dP is 43.8 meV per GPa.", "The least direct gap changes by +68 meV when squeezed and by −78 meV when stretched. Those make no single slope. The squeezed side alone gives a dE/d ln V of −3.40 eV and the stretched side −3.88, and neither counts as a result."]}, "run_times": {"this_property": ["r²SCAN relaxation in a fixed cell, 5 runs (24 atoms, 175 k-points): from 19 s (3 steps) to 41 s (4 steps) on 16 vCPUs (Intel Xeon), summing to 2.5 min.", "r²SCAN single point with band energies, 3 runs (24 atoms, bands at 32 k-points): from 11 s (45 k-points) to 12 s (24 k-points) on 16 vCPUs (Intel Xeon), summing to 35 s.", "Together these used 50 vCPU-minutes."]}}